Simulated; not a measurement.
{"formula": "Ba2PdInO6", "space_group": "Fm-3m", "property": "Bader charges", "method": {"name": "r²SCAN, with Bader's analysis of the density", "program": "our DFT code", "known_error": "In our tests on over 100 crystals, our DFT code's and VASP's mean charges of an element differed by 0.01 e in the median, and by about 0.3 e at most, in perchlorates, where our DFT code's match a calculation with all the electrons."}, "notes": ["A Bader charge is not an oxidation state: in a salt it's usually smaller, and in an alloy it also counts how the atoms share the space.", "Our own script averages the atoms' charges, and gives any maximum of the density on a bond between two like atoms of a non-metal or metalloid to those atoms.", "Electrons between the atoms, as in an electride, count as an atom's unless the density has a maximum there.", "The remaining notes are on the crystal's structure and ground state.", "Without a U, r²SCAN can turn an insulating oxide or halide with moments into a metal.", "r²SCAN can give a metal moments that are too large, or that the real one lacks, and can choose the wrong order."], "caution": "The crystal's structure or ground state is in some doubt; see the notes after the results.", "values": {"mean_charges_e": {"Ba": 1.59, "Pd": 1.63, "In": 2.02, "O": -1.14}, "mean_basin_volumes_Å3": {"Ba": 21.7, "Pd": 10.2, "In": 10.7, "O": 12.5}}, "structure": {"cell": {"a": 8.227}, "sites": [["Ba", "8c", 0.25, 0.25, 0.25], ["Pd", "4a", 0, 0, 0], ["In", "4b", 0.5, 0.5, 0.5], ["O", "24e", 0.2414, 0, 0]], "relaxed_in": "r²SCAN", "starting_structure": "a calculated one from the Alexandria database"}, "ground_state": {"method": "r²SCAN", "program": "our DFT code", "energy_above_hull_meV_per_atom": 73, "magnetic_order": "ferromagnetic"}, "notes_on_the_results": {"notes": ["The remaining notes are on the crystal's structure and ground state.", "The Pd ions lie on a symmetry axis and, by a rough count from the net moment, may have their d level partly filled. Uniform strains that split it led to no clearly lower state, but no run started from a Jahn–Teller distortion that alternates from ion to ion. So r²SCAN could have missed a gap that needs such a distortion, or an order of the orbitals or charges."]}, "run_times": {"this_property": ["Our DFT code, r²SCAN single point with Bader charges (10 atoms, 1,024 k-points, spin-polarised): 22 s on 4 vCPUs (AMD EPYC)."]}}